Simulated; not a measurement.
{"formula": "Na2EuP4O12", "space_group": "P4/nbm", "property": "Mössbauer parameters", "of": {"nucleus": "151Eu"}, "method": {"name": "r²SCAN", "program": "dft", "known_error": "In our tests its isomer shifts missed 26 measured ones by 1.3 mm/s on average, of a range of 14."}, "notes": ["The parameters are for atoms at rest. Velocities are for the γ ray of 21.54 keV. The coupling is eQVzz, for the ground level's tabulated quadrupole moment Q of +903 mb (Stone, IAEA, INDC(NDS)-0833, 2021).", "The isomer shift is against EuF₃, from the density at the nucleus by a straight line that is fitted to the measured shifts of 26 sites. It spreads the shifts of Eu(II) about half as widely again as they are measured. For Eu(III) it has held only in oxides and a fluoride. Beside Cl and Br, r²SCAN left that ion partly divalent, and its shift 4 mm/s too low. We haven't compared this nucleus's calculated couplings with measured ones.", "Spin–orbit coupling is left out, which can move the gradients at and beside Eu. In our tests it moved some heavy elements' by next to nothing, and Bi's in Bi₂Se₃ by over half.", "The gradients are those of the magnetic state, whose order, uneven filling of the orbitals or slight distortion can give a site a gradient or an asymmetry that the structure's symmetry forbids.", "The line was fitted to shifts from −13.6 to +0.8 mm/s, so one outside that range may be further off.", "The remaining notes are on the crystal's structure and ground state.", "r²SCAN can make the volume of a compound of divalent Eu 5% too small.", "r²SCAN puts europium's filled 4f states too high, so the real gap may be much wider than r²SCAN's.", "r²SCAN can choose the wrong magnetic order, or give one to a crystal that really has none."], "caution": "The crystal's structure or ground state is in some doubt; see the notes after the results.", "values": {"sites": {"Eu": {"isomer_shift_mm_per_s": -14.8, "quadrupole_coupling_mm_per_s": 5.29, "Vzz_1e21_V_per_m2": 4.21, "asymmetry": 0, "Vzz_axis": "along c"}}}, "structure": {"origin_choice": 2, "cell": {"a": 9.838, "c": 4.995}, "sites": [["Na", "4e", 0, 0, 0], ["Eu", "2a", 0.25, 0.25, 0], ["P", "8l", 0.5373, 0.25, 0.5], ["O", "8m", 0.1401, 0.8599, 0.3684], ["O", "16n", 0.037, 0.1876, 0.2722]], "relaxed_in": "r²SCAN", "starting_structure": "a guess, made by putting other elements into another crystal's structure, and relaxing or resizing it with learned potentials"}, "ground_state": {"method": "r²SCAN", "program": "dft", "energy_above_hull_meV_per_atom": 8, "magnetic_order": "ferromagnetic", "kind_of_order_is_decided_in_this_method": false}, "notes_on_the_results": {"notes": ["No hyperfine field is given, since in our tests at Eu and Gd its contact part was 3 to 8 times the whole measured field.", "The remaining notes are on the crystal's structure and ground state.", "The magnetic order is undecided, since the lowest states are too close to rank with confidence."]}, "run_times": {"this_property": ["r²SCAN single point with electric field gradients (38 atoms, 96 k-points, spin-polarised): 54 s on 16 vCPUs (Intel Xeon)."]}}